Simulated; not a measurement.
{"formula": "Ni5Cu2Zn", "space_group": "I4/mmm", "property": "electric field gradients and quadrupole couplings", "method": {"name": "r²SCAN", "program": "our DFT code", "known_error": "In our tests on 74 crystals, none a known magnet or with a U, 83 quadrupole couplings lay typically 10% from the measured ones, but small ones can be far off, and in four salts with nearly degenerate d orbitals Fe's Mössbauer splittings were mostly 1.6 to 3 times too large."}, "notes": ["The gradients are for atoms at rest. Vzz is the tensor's principal value of largest size. A coupling is the size of eQVzz/h, for the isotope's tabulated quadrupole moment Q (Stone, IAEA, INDC(NDS)-0833, 2021). A site's number counts its element's sites in the structure's order.", "The gradients are those of the magnetic state, whose order, uneven filling of the orbitals or slight distortion can give a site a gradient or an asymmetry that the structure's symmetry forbids. Where it makes a site's atoms differ, the largest is given. An NQR line leaves out the hyperfine field of that order, which would split it.", "The remaining notes are on the crystal's structure and ground state.", "r²SCAN can give a metal moments that are too large, or that the real one lacks, and can choose the wrong order."], "caution": "Some of these results are doubtful; see the notes after them.", "structure": {"cell": {"a": 3.541, "c": 13.978}, "sites": [["Ni", "2a", 0, 0, 0], ["Ni", "8g", 0, 0.5, 0.1243], ["Cu", "4e", 0, 0, 0.2501], ["Zn", "2b", 0, 0, 0.5]], "relaxed_in": "r²SCAN", "starting_structure": "a calculated one from the Alexandria database"}, "values": {"sites": {"Ni1": {"Vzz_1e21_V_per_m2": -0.11, "asymmetry": 0.0, "isotope": "61Ni", "quadrupole_coupling_size_MHz": 0.447, "highest_NQR_line_MHz": 0.223}, "Ni2": {"Vzz_1e21_V_per_m2": -0.87, "asymmetry": 0.93, "isotope": "61Ni", "quadrupole_coupling_size_MHz": 3.41, "highest_NQR_line_MHz": 1.94}, "Cu": {"Vzz_1e21_V_per_m2": -0.45, "asymmetry": 0.0, "Vzz_axis": "along c", "isotope": "63Cu", "quadrupole_coupling_size_MHz": 2.39, "highest_NQR_line_MHz": 1.19}, "Zn": {"Vzz_1e21_V_per_m2": -0.53, "asymmetry": 0.0, "isotope": "67Zn", "quadrupole_coupling_size_MHz": 1.57, "highest_NQR_line_MHz": 0.471}}}, "ground_state": {"method": "r²SCAN", "program": "our DFT code", "energy_above_hull_meV_per_atom": 38, "magnetic_order": "ferromagnetic", "kind_of_order_is_decided_in_this_method": false}, "notes_on_the_results": {"notes": ["By Löwdin's projections, Cu's d orbitals hold 9.75 electrons, and dxy + dx²−y² − (dxz + dyz)/2 − dz² is +0.01, with z along the axis of Vzz. These counts move charge from anions to cations, so they compare only between sites with like neighbours, and to about 0.03 electron. A positive imbalance makes Vzz more positive, but uneven p orbitals, which aren't counted, often outweigh it.", "The gradient at Ni1 and Ni2 is less sure than the known error says. In our repeats of gradients over 0.3 × 10²¹ V/m² that passed our other checks, our DFT code's and VASP's sizes differed by over a quarter at 17 of 48 sites of Ni and 12 of 44 of Ir, against 4% of all others.", "At Ni1, Ni2 and Zn, a coarser mesh of k-points may change the gradient by up to a quarter, or by 0.04 × 10²¹ V/m² where it is small.", "Where the asymmetry is near 1, Vzz's sign and axis say little.", "The remaining notes are on the crystal's structure and ground state.", "The magnetic order is undecided, since the lowest states are too close to rank with confidence."]}, "run_times": {"this_property": ["Our DFT code, r²SCAN single point with electric field gradients, 2 runs (8 atoms, spin-polarised): 51 s (2,352 k-points) and 88 s (4,608 k-points) on 16 vCPUs (AMD EPYC).", "Our DFT code, r²SCAN single point (8 atoms, 1,024 k-points, spin-polarised): 1.8 min on 4 vCPUs (AMD EPYC).", "Together these used 44 vCPU-minutes."]}}